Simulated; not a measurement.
{"formula": "K3Cu2HP4O14", "space_group": "P-1", "property": "lattice thermal conductivity", "of": {"temperature_K": 300}, "method": {"name": "harmonic phonons by finite displacements in r²SCAN", "program": "Our DFT code for the forces and phonopy 4.13 for the interpolation, with our own scripts for the force constants and sums", "known_error": "In our tests of r²SCAN, 11 of 136 crystals with a measured structure had an imaginary mode, and in 7 crystals whose lowest mode was at 20i to 73i cm⁻¹, VASP's lay within 9 cm⁻¹ of it."}, "notes": ["Wavevectors q are in the reciprocal axes of the conventional cell.", "The remaining notes are on the crystal's structure and ground state.", "r²SCAN can choose the wrong magnetic order, or give one to a crystal that really has none."], "caution": "Some of these results are doubtful; see the notes after them.", "structure": {"cell": {"a": 5.263, "b": 5.542, "c": 12.717, "alpha": 90.64, "beta": 100.43, "gamma": 117.07}, "sites": [["K", "1a", 0, 0, 0], ["K", "2i", 0.204, 0.852, 0.5637], ["Cu", "2i", 0.0249, 0.7676, 0.2798], ["H", "1e", 0.5, 0.5, 0], ["P", "2i", 0.412, 0.466, 0.3411], ["P", "2i", 0.4386, 0.7055, 0.1484], ["O", "2i", 0.2357, 0.1171, 0.8094], ["O", "2i", 0.2539, 0.378, 0.6232], ["O", "2i", 0.255, 0.8389, 0.1696], ["O", "2i", 0.2694, 0.6353, 0.3733], ["O", "2i", 0.2865, 0.1846, 0.3765], ["O", "2i", 0.3438, 0.4339, 0.2106], ["O", "2i", 0.3646, 0.6025, 0.0293]], "relaxed_in": "r²SCAN", "starting_structure": "a calculated one from the Materials Project"}, "values": {"conductivity_W_per_m_K": null}, "ground_state": {"method": "r²SCAN", "program": "our DFT code", "energy_above_hull_meV_per_atom": 0, "magnetic_order": "antiferromagnetic"}, "notes_on_the_results": {"notes": ["No conductivity was calculated, since the Boltzmann equation needs every phonon to be real.", "There are imaginary modes at 8 of the 8 wavevectors that were calculated. The lowest calculated mode is 308i cm⁻¹ at q = (1/2, 0, 0). It has 49% of its kinetic energy on H, 22% on P and 21% on O. H moves furthest. So the crystal would distort at 0 K, unless zero-point motion prevents it. Heat can make such a structure stable, which harmonic phonons can't show.", "The remaining notes are on the crystal's structure and ground state.", "Without a U, the gap in r²SCAN of a compound with moments on an open d shell can be several times too narrow."]}, "run_times": {"this_property": ["Our DFT code, r²SCAN single point, 344 runs (spin-polarised): from 27 s (48 atoms, 48 k-points) to 1.7 min (96 atoms, 24 k-points) on 16 vCPUs (AMD EPYC), summing to 6.5 h.", "Our DFT code, PBEsol+U single point, 3 runs (48 atoms, spin-polarised): from 13 s (20 k-points) to 48 s (72 k-points) on 16 vCPUs (AMD EPYC), summing to 80 s.", "Our DFT code, PBEsol+U search for the lowest filling of the orbitals (48 atoms, 4 k-points, spin-polarised, light settings): 27 s on 4 vCPUs (AMD EPYC).", "Our DFT code, PBEsol+U relaxation (48 atoms, 20 k-points, spin-polarised, 9 steps): 51 s on 16 vCPUs (AMD EPYC).", "Our DFT code, PBEsol+U single point with band energies, 2 runs (48 atoms, 72 k-points, spin-polarised): 56 s (bands at 16 k-points) and 1.8 min (bands at 80 k-points) on 16 vCPUs (AMD EPYC).", "Our DFT code, PBEsol+U DFPT permittivity and Born charges with their ground state (48 atoms, 30 k-points, further k-points of its own for the field's response, spin-polarised): 4.5 min on 16 vCPUs (AMD EPYC).", "phonopy, phonon spectrum and thermal properties from given force constants (24 atoms): 43 s on 4 vCPUs (Intel Xeon).", "phonopy, phonon density of states from given force constants (24 atoms): 13 s on 4 vCPUs (Intel Xeon).", "Together these used 107 vCPU-hours."]}}